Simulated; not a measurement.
{"formula": "Li2Cu2NpSe4", "space_group": "C2/m", "property": "refractive index and optical absorption", "method": {"name": "r²SCAN by independent particles, moved to HSE06's gap, without excitons, local fields, phonons or spin–orbit coupling", "program": "dft", "known_error": "We have no test on magnets, and in our tests on 54 other crystals with direct gaps over 1.2 eV, it missed the refractive index measured below the gap by 3% on average."}, "notes": ["Spin–orbit coupling, which is left out, splits a partly filled f shell, and may change the gap and this spectrum markedly.", "The onsets share the error of HSE06's gap. We have no test on such magnets, and in our tests on four magnetic dioxides of actinides HSE06 missed the measured gap by 0.3 eV on average.", "The remaining notes are on the crystal's structure and ground state.", "A partly filled 5f shell has several states in r²SCAN, and a calculation can end in one that is up to 0.1 eV per atom above the lowest, with another gap and another ranking of the magnetic orders.", "The ground state's moments on neptunium are the spins alone, without the orbital moments that spin–orbit coupling brings. The real moments on neptunium, and their order, may be quite different, or they may vanish.", "r²SCAN puts the filled 5f levels of neptunium too high and the empty ones too low, so the real gap may be much wider than r²SCAN's.", "The ground state's two gaps alone don't show whether spin–orbit coupling has inverted the bands.", "With spin–orbit coupling a gap in r²SCAN is usually too narrow, unless the bands are inverted, so it needn't be nearer the real one than the gap without.", "r²SCAN can choose the wrong magnetic order, or give one to a crystal that really has none."], "caution": "Some of these results are doubtful; see the notes after them.", "structure": {"cell": {"a": 14.657, "b": 3.935, "c": 7.702, "beta": 121.86}, "sites": [["Li", "4i", 0.1388, 0, 0.561], ["Cu", "4i", 0.318, 0, 0.0187], ["Np", "2a", 0, 0, 0], ["Se", "4i", 0.2267, 0, 0.2135], ["Se", "4i", 0.491, 0, 0.7257]], "relaxed_in": "r²SCAN", "starting_structure": "a calculated one from the Alexandria database"}, "values": {"refractive_index_at_long_wavelengths": 2.78, "electronic_permittivity": 7.71, "refractive_index_at_589_nm": 3.31, "refractive_index_at_589_nm_by_polarisation": {"nearly perpendicular to the ab plane": 2.95, "along b": 3.17, "at 4° from a": 3.79}, "birefringence_at_long_wavelengths": 0.393, "birefringence_at_589_nm": 0.844, "abbe_number": null, "onset_of_direct_absorption_at_1_per_μm_eV": 1.4, "onset_above_band_gap_eV": 0.21, "onset_of_direct_absorption_at_10_per_μm_eV": 1.99, "direct_absorption_at_589_nm_per_μm": 13, "efficiency_of_an_ideal_solar_cell_0.5_μm_thick_by_direct_absorption_percent": 23.8}, "ground_state": {"method": "r²SCAN", "program": "dft", "energy_above_hull_meV_per_atom": 13, "magnetic_order": "antiferromagnetic", "kind_of_order_is_decided_in_this_method": false}, "notes_on_the_results": {"notes": ["Every transition is moved up by 0.82 eV, which makes the least direct gap 1.40 eV, as in HSE06. The band gap in HSE06 is 1.20 eV, and without phonons nothing is absorbed between the two.", "The transition across r²SCAN's least direct gap is weak: its Kane energy 2|p|²/m is 0.09 eV, as a mean over polarisations. The first transition at that point whose mean Kane energy is 1 eV or more lies 2.71 eV higher.", "Some polarisation reaches 1 per μm at 1.40 eV, and at 1.83 eV all of them do, a spread of 0.43 eV. The first polarisation lies along b and the last at 17° from c, 90° apart. In between, the strongest absorption falls back to 1.0 per μm, at 1.71 eV.", "Up to 8 eV, the mean ε₂, smoothed by 0.1 eV, has peaks of 5.1 at 2.5 eV, 6.2 at 3.8 eV and 6.9 at 4.6 eV.", "Light of 589 nm lies above the direct gap, so the index there is the real part of a complex one, which we haven't tested and which can change fast with the wavelength. The mean index doesn't rise from 656 nm to 486, where it is 3.40 and 2.86, so it has no Abbe number.", "Sunlight (AM1.5G) offers 40.2 mA/cm² above the band gap of 1.20 eV, of which a film 500 nm thick on a mirror, with no reflection at its front, absorbs 29.0 by direct transitions. With only the radiative loss of a perfect absorber with that gap, a film's efficiency would be 23.8%. That is as uncertain as the absorption near the edge.", "The shift exceeds the gap that it corrects, so the strength of the absorption near the edge is uncertain. Where that absorption is strong, the index is uncertain too, even at long wavelengths. In a magnet one shift for all transitions is crude, and those within an ion's own shell, which colour many such crystals, are missing. With Np, spin–orbit coupling could lower the edge by anything from almost nothing to about 1.2 eV, and no value from this spectrum is corrected for that. If p, d or f levels of Np form a band edge, spin–orbit coupling mixes them, which can brighten a weak or forbidden transition, though not one that parity forbids, and can shrink the spread between polarisations. r²SCAN misplaces the f levels of Np, so the transitions from or to them are unreliable.", "The remaining notes are on the crystal's structure and ground state.", "The magnetic order is undecided, since the states that were compared may fill their orbitals differently."]}, "run_times": {"this_property": ["HSE06 single point with band energies (18 atoms, 36 k-points, bands at 5 k-points, spin-polarised): 29 min on 16 vCPUs (Intel Xeon).", "HSE06 single point with band energies (18 atoms, 36 k-points, bands at 5 k-points, spin-polarised): 19 min on 32 vCPUs (Intel Xeon).", "PBEsol+U single point, 2 runs (18 atoms, 12 k-points, spin-polarised): 24 s to 10 min each on 4 vCPUs (Intel Xeon).", "PBEsol+U search for the lowest filling of the orbitals (18 atoms, 12 k-points, spin-polarised, light settings): 77 s on 4 vCPUs (Intel Xeon).", "r²SCAN single point with independent-particle optics, with its SCF unconverged (18 atoms, 135 k-points, 96 empty bands, spin-polarised): 5.4 min on 16 vCPUs (Intel Xeon).", "r²SCAN single point with independent-particle optics (18 atoms, 135 k-points, 96 empty bands, k·p interpolation between the k-points, spin-polarised): 14 min on 32 vCPUs (Intel Xeon).", "r²SCAN single point with independent-particle optics (18 atoms, 135 k-points, 1 k-point for the optics, 50 empty bands, spin-polarised): 15 min on 16 vCPUs (Intel Xeon).", "Together these used 31 vCPU-hours."]}}